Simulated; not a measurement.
{"material": "amorphous SiO₂/largely crystalline HfO₂ with an oxide layer of 75% Y and 25% W", "family": "dipole layers between amorphous silica and largely crystalline hafnia", "design": {"dopant": "Y", "codopant": "W", "share": 25}, "added_cations_1e14_per_cm2": {"W": 1.81, "Y": 5.44}, "method": "Learned potentials made this structure. NEP89 quenched the two films, and PET-MAD relaxed them, and then, with every mass set to 25 u, melted the middle of the stack at 5000 K, held it at 3200 K for 4.5 ps, cooled it to 1400 K in 9 ps and then to 100 K, and relaxed it. r²SCAN at 500 eV (PAW, Γ point, dipole correction) then relaxed it for up to 12 steps, towards 0.12 eV/Å. Atoms tagged 0 stayed where the potentials put them, and those tagged 2 moved as one body. The undoped stacks' and crystalline oxides' values were calculated beforehand in the DFT code, with the same PAW files. A threshold shift is the vacuum step of a blank, which is the same stack with a layer of HfO₂, less this stack's.", "check_against_measurements": "This method missed its check: for six elements, differences between mean shifts were 0.32 V off, where 0.25 was allowed and predicting no change gives 0.44. That supports a large change's direction, and not its size. The other quantities are unchecked. No measured shift was compared for W. Measured with Y alone, in other stacks: −0.14 V for 0.1 nm of its oxide, and −0.22 V for 0.7 nm (Zheng et al., IEEE Transactions on Electron Devices, 2022).", "limits": "There is no silicon channel, gate metal or fixed charge, and the layer was put at the interface by hand. The potentials have no explicit long-range electrostatics. PET-MAD's energies favour large dipoles more than r²SCAN's do, so it probably exaggerates differences between layers. The slab's free faces can set its gap. The melt's height is fixed by an assumed volume for each oxide, which the added thickness mostly repeats.", "note": "This is one small glass. Its step scatters from glass to glass by 0.6 to 1.2 V, depending on the layer, so only the mean of many is a prediction. A state's shares are as the DFT code divides it among the atoms, and another division would give other shares.", "zero_of_the_shifts": "The blank only adds HfO₂ to HfO₂, which should shift nothing, yet its vacuum step lies 0.26 ± 0.05 V from that of the stack with no layer, for an unknown cause. So the zero of these shifts is unsure by about that much, and those from the blank were mostly more negative than the measured ones.", "threshold_shift_of_all_cells_V": {"mean": -0.401, "standard_error": 0.072, "cells": 128, "mean_from_the_stack_with_no_layer": -0.137}, "r2SCAN": {"vacuum_step_hafnia_less_silica_eV": -0.397, "slab_gap_eV": 3.59, "highest_filled_state_shares": {"Si": 0.0, "O": 0.94, "Hf": 0.02, "Y": 0.03, "W": 0.0}, "lowest_empty_state_shares": {"Si": 0.01, "O": 0.39, "Hf": 0.02, "Y": 0.03, "W": 0.55}, "threshold_shift_V": -1.143, "largest_force_left_eV_per_angstrom": 0.055, "dopants": {"W": {"effective_coordination_number": 4.0, "oxygen_bond_angstrom": 1.787, "share_of_its_oxygens_on_Si": 0.12, "share_of_its_oxygens_on_Hf": 0.38}, "Y": {"effective_coordination_number": 5.37, "oxygen_bond_angstrom": 2.256, "share_of_its_oxygens_on_Si": 0.39, "share_of_its_oxygens_on_Hf": 0.55}}, "Si_O_Si_bridges": 43, "oxygens_on_one_Si": 10, "O_O_bonds": 0}, "structure_from_the_learned_potentials": {"cell_angstrom": [10.5, 10.5, 30.0], "elements": "Si O Si O O O O Si Si Si O Si Si O O O O O Si O O O Si Si O O Si O O Si Si O Si O O O O O Si O O Si O O O O O Si Si O O O O Si Si O O O O O O Si Si O O O O Si O Si O O O Hf Hf O Hf Hf O Hf Hf O O O O O O O O O Hf Hf Hf O O O O O O O Hf Hf Hf Hf O O O O Hf O O O Hf O O Hf O O O O O Hf O O O O O Hf O O O O Hf O Hf Hf Hf Hf O O O O O Hf O O Y W Y O Y O Y O O O O O Y Y O O O O O W O", "tags": "11111001000011011001110101010110000100111000010100101100000111001011101122211121121121111122211112121112121211111212221211212212111211111211122111111111111111111111111", "positions_angstrom": [[6.32, 6.959, 9.721], [7.413, 9.605, 11.853], [3.088, 3.722, 11.943], [3.649, 2.162, 12.01], [7.081, 0.497, 9.682], [4.228, 0.771, 6.095], [3.615, 0.023, 8.45], [10.344, 6.802, 10.211], [8.544, 1.323, 6.211], [1.654, 8.799, 6.715], [7.317, 7.693, 6.192], [6.32, 3.353, 6.247], [9.211, 4.296, 13.969], [7.099, 2.977, 10.434], [10.498, 6.438, 8.636], [9.557, 5.886, 13.708], [8.306, 3.885, 12.637], [3.289, 8.769, 6.546], [4.272, 9.977, 7.065], [6.388, 8.57, 9.754], [0.444, 5.458, 10.921], [10.443, 3.33, 14.189], [1.027, 1.058, 5.926], [5.923, 2.984, 9.294], [3.034, 5.487, 8.112], [4.643, 2.118, 9.721], [7.544, 6.204, 6.835], [6.372, 6.48, 11.312], [8.376, 9.32, 8.075], [3.821, 1.153, 10.709], [8.395, 2.826, 11.423], [3.107, 3.1, 7.221], [0.102, 6.146, 7.056], [7.594, 2.522, 5.662], [7.888, 10.376, 5.795], [8.668, 1.356, 12.123], [9.104, 5.886, 6.528], [1.35, 9.315, 8.257], [0.588, 3.917, 10.515], [9.554, 10.43, 10.196], [8.893, 7.111, 10.756], [2.081, 4.222, 7.756], [1.308, 1.248, 7.532], [0.946, 4.78, 6.749], [2.177, 1.953, 5.148], [1.505, 3.319, 11.739], [8.712, 1.345, 7.855], [6.326, 9.9, 10.618], [7.343, 9.203, 6.795], [6.665, 4.953, 6.254], [5.937, 9.107, 16.523], [1.139, 9.95, 5.668], [4.849, 10.418, 11.075], [4.083, 5.399, 9.344], [8.544, 0.18, 8.979], [5.803, 9.532, 7.187], [6.145, 2.661, 7.726], [0.892, 7.412, 6.407], [7.179, 6.339, 8.414], [3.458, 4.459, 13.288], [1.365, 3.69, 9.117], [8.967, 10.282, 11.75], [2.012, 0.276, 8.643], [4.918, 3.121, 5.41], [3.495, 4.828, 10.783], [10.025, 1.533, 5.566], [2.26, 0.872, 10.154], [6.848, 5.067, 15.594], [5.398, 4.501, 9.172], [3.613, 2.255, 5.921], [4.693, 6.863, 9.436], [5.94, 3.96, 16.364], [1.99, 9.71, 23.003], [8.996, 8.038, 24.133], [0.257, 5.602, 22.525], [7.268, 3.729, 21.479], [9.02, 2.71, 21.886], [5.366, 2.813, 17.99], [9.005, 4.612, 23.03], [3.905, 5.848, 18.567], [5.522, 8.174, 20.523], [7.246, 6.793, 24.261], [7.159, 6.259, 16.711], [7.261, 1.19, 21.72], [5.494, 1.646, 23.707], [3.905, 1.392, 17.946], [7.287, 9.109, 20.888], [2.058, 1.874, 19.811], [0.316, 1.159, 17.644], [4.744, 8.014, 14.201], [3.737, 0.311, 23.54], [7.238, 0.31, 23.552], [5.493, 8.047, 24.127], [3.677, 8.947, 20.816], [3.714, 1.109, 21.69], [3.442, 4.022, 17.848], [2.094, 9.716, 19.048], [3.748, 9.233, 24.843], [8.673, 9.838, 18.898], [8.996, 1.642, 23.723], [0.049, 5.675, 18.486], [2.118, 2.52, 17.78], [3.692, 0.349, 19.755], [3.757, 5.605, 22.523], [3.689, 6.316, 20.542], [1.995, 1.646, 23.705], [5.597, 4.574, 19.029], [1.985, 7.14, 22.326], [7.165, 5.765, 18.725], [3.742, 3.685, 21.502], [8.969, 1.9, 19.867], [0.35, 0.269, 14.693], [1.988, 2.695, 21.889], [5.507, 4.619, 23.02], [5.497, 9.956, 19.348], [0.236, 0.308, 23.55], [5.487, 7.139, 22.321], [3.746, 6.791, 24.264], [2.154, 1.772, 15.904], [0.242, 9.228, 24.852], [8.859, 7.174, 18.616], [7.201, 0.569, 19.736], [7.236, 9.231, 24.852], [1.968, 6.666, 18.646], [2.006, 4.616, 23.022], [0.247, 6.788, 24.27], [5.534, 7.192, 18.781], [7.261, 5.603, 22.523], [0.263, 3.709, 21.461], [5.499, 2.003, 19.953], [0.161, 6.316, 20.517], [5.495, 9.711, 22.991], [10.278, 7.307, 15.15], [7.297, 6.469, 20.626], [1.155, 10.333, 16.334], [8.933, 8.03, 20.465], [5.512, 2.745, 21.905], [1.992, 8.042, 24.132], [6.391, 5.751, 14.179], [0.216, 8.898, 20.709], [0.26, 1.201, 21.756], [8.999, 7.135, 22.325], [8.99, 9.706, 23.006], [1.966, 7.898, 20.325], [3.038, 9.452, 16.036], [1.308, 7.861, 13.959], [9.102, 2.664, 17.75], [4.454, 8.362, 15.905], [1.418, 1.856, 13.865], [8.259, 4.212, 15.315], [4.662, 6.224, 12.826], [7.095, 1.706, 17.895], [8.114, 8.572, 17.011], [0.615, 3.808, 18.122], [9.688, 3.131, 10.482], [0.867, 8.005, 10.699], [10.454, 6.01, 16.548], [2.022, 10.292, 12.529], [0.211, 0.353, 19.718], [8.028, 7.257, 12.739], [4.012, 6.813, 16.675], [3.132, 7.795, 12.067], [8.724, 4.558, 18.658], [9.883, 9.238, 12.531], [8.464, 8.024, 14.876], [1.581, 8.608, 12.326], [10.386, 8.785, 16.604]]}, "structure_after_r2SCAN": {"cell_angstrom": [10.5, 10.5, 30.0], "elements": "Si O Si O O O O Si Si Si O Si Si O O O O O Si O O O Si Si O O Si O O Si Si O Si O O O O O Si O O Si O O O O O Si Si O O O O Si Si O O O O O O Si Si O O O O Si O Si O O O Hf Hf O Hf Hf O Hf Hf O O O O O O O O O Hf Hf Hf O O O O O O O Hf Hf Hf Hf O O O O Hf O O O Hf O O Hf O O O O O Hf O O O O O Hf O O O O Hf O Hf Hf Hf Hf O O O O O Hf O O Y W Y O Y O Y O O O O O Y Y O O O O O W O", "tags": "11111001000011011001110101010110000100111000010100101100000111001011101122211121121121111122211112121112121211111212221211212212111211111211122111111111111111111111111", "positions_angstrom": [[6.303, 6.994, 9.685], [7.377, 9.693, 11.84], [3.072, 3.784, 11.937], [3.644, 2.237, 11.982], [7.064, 0.519, 9.638], [4.228, 0.771, 6.095], [3.615, 0.023, 8.45], [10.256, 6.832, 10.189], [8.544, 1.323, 6.211], [1.654, 8.799, 6.715], [7.317, 7.693, 6.192], [6.32, 3.353, 6.247], [9.105, 4.502, 13.937], [7.081, 2.981, 10.437], [10.498, 6.438, 8.636], [9.421, 6.083, 13.634], [8.24, 3.983, 12.606], [3.289, 8.769, 6.546], [4.272, 9.977, 7.065], [6.363, 8.606, 9.76], [0.368, 5.503, 10.925], [10.304, 3.507, 14.202], [1.027, 1.058, 5.926], [5.914, 2.998, 9.291], [3.034, 5.487, 8.112], [4.623, 2.14, 9.689], [7.544, 6.204, 6.835], [6.268, 6.495, 11.253], [8.376, 9.32, 8.075], [3.801, 1.206, 10.705], [8.375, 2.886, 11.434], [3.107, 3.1, 7.221], [0.102, 6.146, 7.056], [7.594, 2.522, 5.662], [7.888, 10.376, 5.795], [8.69, 1.422, 12.15], [9.104, 5.886, 6.528], [1.35, 9.315, 8.257], [0.557, 3.97, 10.505], [9.532, 10.476, 10.216], [8.783, 7.135, 10.671], [2.081, 4.222, 7.756], [1.308, 1.248, 7.532], [0.946, 4.78, 6.749], [2.177, 1.953, 5.148], [1.486, 3.386, 11.726], [8.712, 1.345, 7.855], [6.299, 9.953, 10.596], [7.343, 9.203, 6.795], [6.665, 4.953, 6.254], [5.707, 9.4, 16.305], [1.139, 9.95, 5.668], [4.833, 10.477, 11.074], [4.095, 5.428, 9.322], [8.544, 0.18, 8.979], [5.803, 9.532, 7.187], [6.145, 2.661, 7.726], [0.892, 7.412, 6.407], [7.179, 6.339, 8.414], [3.426, 4.561, 13.259], [1.348, 3.718, 9.119], [8.94, 10.336, 11.772], [2.012, 0.276, 8.643], [4.918, 3.121, 5.41], [3.48, 4.887, 10.76], [10.025, 1.533, 5.566], [2.252, 0.918, 10.128], [6.668, 5.33, 15.435], [5.402, 4.518, 9.173], [3.613, 2.255, 5.921], [4.694, 6.9, 9.322], [5.682, 4.251, 16.115], [1.604, 10.128, 22.753], [8.61, 8.456, 23.883], [-0.129, 6.02, 22.274], [6.882, 4.155, 21.223], [8.634, 3.126, 21.638], [5.021, 3.178, 17.751], [8.62, 5.03, 22.78], [3.548, 6.215, 18.32], [5.128, 8.583, 20.265], [6.861, 7.211, 24.011], [6.867, 6.57, 16.5], [6.871, 1.612, 21.476], [5.108, 2.064, 23.457], [3.56, 1.782, 17.719], [6.9, 9.52, 20.656], [1.686, 2.29, 19.564], [-0.058, 1.552, 17.394], [4.609, 8.238, 13.973], [3.351, 0.729, 23.29], [6.852, 0.728, 23.301], [5.108, 8.465, 23.876], [3.244, 9.356, 20.499], [3.332, 1.518, 21.438], [3.094, 4.398, 17.582], [1.705, 10.172, 18.618], [3.363, 9.651, 24.593], [8.323, 10.208, 18.689], [8.611, 2.06, 23.473], [-0.321, 6.054, 18.246], [1.753, 2.914, 17.554], [3.323, 0.762, 19.5], [3.371, 6.023, 22.273], [3.312, 6.721, 20.294], [1.61, 2.064, 23.455], [5.238, 4.953, 18.769], [1.599, 7.557, 22.076], [6.81, 6.138, 18.523], [3.356, 4.1, 21.254], [8.584, 2.297, 19.631], [0.234, 0.297, 14.609], [1.602, 3.115, 21.652], [5.121, 5.037, 22.77], [5.117, 10.362, 19.126], [-0.15, 0.726, 23.3], [5.101, 7.556, 22.07], [3.36, 7.209, 24.014], [1.892, 1.991, 15.76], [-0.144, 9.646, 24.601], [8.503, 7.541, 18.403], [6.837, 0.969, 19.5], [6.85, 9.649, 24.602], [1.617, 7.038, 18.383], [1.62, 5.034, 22.772], [-0.139, 7.205, 24.02], [5.167, 7.573, 18.542], [6.876, 6.021, 22.273], [-0.123, 4.134, 21.203], [5.126, 2.401, 19.713], [-0.179, 6.733, 20.266], [5.11, 10.129, 22.741], [10.117, 7.73, 14.957], [6.922, 6.891, 20.388], [0.991, 10.586, 16.362], [8.557, 8.462, 20.222], [5.129, 3.162, 21.666], [1.607, 8.46, 23.882], [6.326, 5.96, 13.972], [-0.132, 9.317, 20.434], [-0.121, 1.633, 21.513], [8.614, 7.553, 22.075], [8.604, 10.124, 22.756], [1.571, 8.254, 20.065], [2.841, 9.71, 15.788], [1.318, 7.872, 13.818], [8.741, 3.057, 17.442], [4.255, 8.625, 15.66], [1.18, 1.926, 13.763], [8.094, 4.442, 15.263], [4.528, 6.35, 12.721], [6.741, 2.058, 17.664], [7.875, 8.91, 16.78], [0.252, 4.201, 17.854], [9.666, 3.167, 10.482], [0.748, 8.061, 10.636], [10.126, 6.399, 16.319], [1.941, 10.364, 12.446], [-0.182, 0.792, 19.483], [7.865, 7.333, 12.66], [3.764, 7.075, 16.405], [3.092, 7.899, 11.84], [8.364, 4.928, 18.422], [9.84, 9.257, 12.526], [8.261, 8.314, 14.684], [1.546, 8.671, 12.216], [10.16, 9.064, 16.517]]}, "run_times": ["melt and quench of 2 cells with the learned potential PET-MAD, 64 runs (167 atoms): 2,083 to 6,681 s each on 4 vCPUs (AMD EPYC, Intel Xeon).", "r²SCAN relaxation, 128 runs (167 atoms): 107 to 625 s each on 16 vCPUs (AMD EPYC, Intel Xeon).", "HSE06 single point, 4 runs (167 atoms): 434 to 575 s each on 16 vCPUs (AMD EPYC)."]}